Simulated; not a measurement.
{"step": "CH3NCH2* → CH3NCH* + H*", "face": "tetragonal MoSi₂(110)", "about": "Part of a network of reactions for the thermal atomic layer deposition of MoSi2 on itself. The slab was cut from the crystal at rev-vdW-DF2's lattice (a = 3.215, c = 7.867 Å), and is 6.8 Å thick, with its lowest 50% of atoms held and Mo and Si outermost. In rev-vdW-DF2 its surface energy is 8% above that of the lowest face that was tried, (112), at chemical potentials midway between those of the film's equilibria with its two neighbouring solids. In rev-vdW-DF2's tests of this slab with Cl, CO and an adatom, a finer k-mesh than the energies' moved an energy of adsorption by up to 0.005 eV (0.2%), a wider cell (where the site was the same) by 0.007 eV (0.3%), and more held layers by 0.04 eV (2.1%), where the percentages are of those energies' mean size. The film is taken to be this form of the crystal, though it may grow in another, or be amorphous.", "method": "Plane-wave PAW DFT in our DFT code. rev-vdW-DF2 made the structures and vibrations, from starts that learned potentials proposed, and r²SCAN+rVV10, optB88-vdW and RPBE are single points on those structures. optB88-vdW is close kin to rev-vdW-DF2, so their agreement shows little, and RPBE has no dispersion, so it binds large fragments too weakly. A star marks what is adsorbed. Each fragment is alone in its cell on a clean face, where a film that grows is crowded and rough. Energies are electronic, with no zero-point energy unless they say so. The slab is Mo28Si56, with its lowest 42 atoms held, in a cell of 1.25 nm² by 25 Å, with a dipole correction. Its k-mesh is 2×2 shifted for structures and 3×3 for energies, which are extrapolated from a Gaussian smearing of 0.2 eV. Each energy had a search for lower electronic states. rev-vdW-DF2's also tested for a magnet, and the other methods have spin only where it found one. Wavenumbers are with the slab held still, so by the reduced mass the stretch of a bond to one of its atoms is too low, by up to about half where that atom is much the lighter. Reactants and products are each at their lowest found, and apart, from runs that aren't among those timed here. Free molecules and solids were relaxed in rev-vdW-DF2 too, in cells and meshes of their own, and each method has one cutoff for them and the slab. Atoms count as bonded within 1.22 times the sum of their covalent radii plus 0.1 Å, and hollows of different stacking aren't told apart.", "search": "The learned potential PET-MAD began 18 scans and 40 guesses with the bonds half made, and refined the lowest, which it also tried at 24 other places. Another learned potential climbed from 32 copies of the lowest tops. DFT tried 2 of the lowest paths, and a lower one may exist. Moves between sites and conformers are taken to be faster than the step. One calculator jumped between all these structures, which is the likely cause of any warning on its trajectory's energy.", "known_errors": ["Against 15 barriers of small molecules on Ru, Rh, Ir and NiAl, derived from measurements (three are those of functionals that match molecular beams, one of them RPBE), the mean absolute error was 0.41 eV (46% of the mean size) in rev-vdW-DF2, 0.50 (55%) in r²SCAN+rVV10, 0.35 (39%) in optB88-vdW and 0.16 (18%) in RPBE. On average rev-vdW-DF2 put the 7 from the gas 0.56 eV (77%) too low, the 5 splittings on the surface 0.29 eV (31%) too low and the 3 recombinations 0.28 eV (22%) too high. In rev-vdW-DF2, 29 differences between them of over 0.2 eV (0.87 on average) were 58% off, and 86% had the right sign. So rev-vdW-DF2 missed our pass mark (0.2 eV and 25%, with differences under 50% off and 85% right in sign). RPBE met it. Trends between faces are barely tested. No measured case had a halogen, a precursor or a large ligand, or was on Mo or a silicide.", "A random 162 steps were searched again on PET-MAD alone, about three times as hard and from another seed. In rev-vdW-DF2 its top was over 0.1 eV lower (about 14% of a typical barrier) in 24, and that much higher in 11. Only 10 of the lower ones were converged saddles that lead to the products, and those were at most 0.5 eV lower.", "As a test of the program alone, VASP made r²SCAN+rVV10 single points on the same structures for 1099 steps of smaller fragments without spin. Its barriers differed from our DFT code's by a mean 0.004 eV (0.6% of their mean size), and by at most 0.03."], "outcome": "The top is a saddle that was converged on DFT's forces, with a negative curvature along its mode. DFT relaxations from its two sides gave the structures before and after it. Those could stop at 0.05 eV/Å, so either may be a shelf and no true minimum.", "top_above_the_reactants_eV": {"rev-vdW-DF2": 0.59, "r²SCAN+rVV10": 0.68, "optB88-vdW": 0.6, "RPBE": 0.63, "range": "0.09 eV, 14% of their mean size (0.09 eV without RPBE)"}, "top_above_the_free_molecule_eV": {"rev-vdW-DF2": -1.56, "r²SCAN+rVV10": -1.68, "optB88-vdW": -1.48, "RPBE": -0.39, "range": "1.29 eV, 101% of their mean size (0.20 eV without RPBE)", "signs": "agree"}, "reaction_energy_eV": {"rev-vdW-DF2": -0.08, "r²SCAN+rVV10": -0.01, "optB88-vdW": -0.08, "RPBE": -0.05, "range": "0.07 eV, of values near zero (0.07 eV without RPBE)", "signs": "too near zero to tell"}, "rates": {"about": "By transition-state theory, at kT/h over the highest in free energy of the top and the two sides, with no tunnelling, diffusion or count of equivalent paths. Where two fragments meet, a constant is per site, and is to be multiplied by both coverages. The adsorbate's atoms vibrate harmonically on a rigid slab, with imaginary modes and those under 50 cm⁻¹ raised to that, which understates the entropy of what is loosely bound.", "°C": [200, 300, 400], "forward": {"rev-vdW-DF2_zero_point_change_to_the_top_eV": -0.14, "rev-vdW-DF2_prefactor_over_the_top_at_300_°C_per_s": "1.3e+13", "log10_rate_constant_per_s": {"rev-vdW-DF2": [8.3, 9.2, 9.8], "r²SCAN+rVV10": [7.3, 8.4, 9.2], "optB88-vdW": [8.1, 9.0, 9.7], "RPBE": [7.8, 8.8, 9.5], "range": [1.0, 0.8, 0.6], "range_without_RPBE": [1.0, 0.8, 0.6]}}, "backward": {"rev-vdW-DF2_zero_point_change_to_the_top_eV": -0.02, "rev-vdW-DF2_prefactor_over_the_top_at_300_°C_per_s": "6.1e+12", "log10_rate_constant_per_s": {"rev-vdW-DF2": [5.8, 7.0, 7.9], "r²SCAN+rVV10": [5.6, 6.9, 7.8], "optB88-vdW": [5.6, 6.9, 7.8], "RPBE": [5.7, 7.0, 7.8], "range": [0.2, 0.1, 0.1], "range_without_RPBE": [0.2, 0.1, 0.1]}}, "from_the_gas": {"about": "Of an ideal gas that is trapped at every collision, and then either leaves or takes this step, on 15 sites a nm².", "collisions_per_site_and_s_at_10_Pa": [12000.0, 11000.0, 10000.0], "log10_chance_per_collision": {"rev-vdW-DF2": [0.0, 0.0, 0.0], "r²SCAN+rVV10": [0.0, 0.0, 0.0], "optB88-vdW": [0.0, 0.0, 0.0], "RPBE": [-0.4, -1.0, -1.5], "range": [0.4, 1.0, 1.5], "range_without_RPBE": [0.0, 0.0, 0.0]}}}, "in_rev-vdW-DF2": {"apart": {"CH3NCH2*": "C to 1 Mo and 1 Si; N to 1 Mo and 1 Si", "CH3NCH*": "C to 1 Mo and 1 Si; N to 1 Mo and 1 Si", "H*": "H to 1 Mo"}, "along_the_path": {"before": {"eV_against_the_top_on_the_structures_mesh": -0.58, "parting_C1–H3_Å": 1.15, "bonded": "C to 1 Mo and 1 Si; N to 1 Mo and 1 Si"}, "top": {"eV_against_the_top_on_the_structures_mesh": 0.0, "parting_C1–H3_Å": 1.82, "bonded": "C to 1 Mo and 1 Si; H to 1 Mo; N to 1 Mo and 1 Si"}, "after": {"eV_against_the_top_on_the_structures_mesh": -0.18, "parting_C1–H3_Å": 2.64, "bonded": "C to 1 Mo and 2 Si; H to 1 Mo; N to 1 Mo and 1 Si"}}, "at_the_top": {"bonds_to_the_slab_Å": {"C1–Si(s)": [1.85], "C1–Mo(s)": [2.47], "H3–Mo(s)": [1.78], "N4–Si(s)": [1.84], "N4–Mo(s)": [2.36]}, "own_bonds_Å": {"C1–H2": 1.1, "C1–N4": 1.45, "N4–C5": 1.47, "C5–H6": 1.1, "C5–H7": 1.1, "C5–H8": 1.1}, "bader_charge_e": -1.67, "bader_charges_e": {"C1": -0.5, "H2": 0.05, "H3": -0.22, "N4": -1.37, "C5": 0.32, "H6": 0.02, "H7": 0.02, "H8": 0.02}, "work_function_eV": {"clean": 4.45, "with_it": 4.13}, "d_band_centre_of_the_bonded_atoms_when_clean_eV": -0.11, "largest_move_of_a_slab_atom_Å": 0.23, "wavenumbers_cm-1": "686i 120 179 235 276 321 396 458 519 677 858 887 1075 1095 1132 1216 1388 1420 1439 1634 2902 2970 3000 3023", "structure_Å": "C1 0.00 0.00 1.48; H2 0.43 -0.26 2.46; H3 -1.16 -1.39 1.68; N4 -0.89 1.14 1.47; C5 -1.52 1.48 2.75; H6 -2.02 0.59 3.17; H7 -0.75 1.82 3.46; H8 -2.26 2.27 2.61; Si(s) 1.04 0.17 -0.04; Mo(s) -0.86 -1.76 -0.03; Si(s) -1.87 0.73 -0.03; Mo(s) -0.02 2.75 -0.02"}}, "notes": ["No barrier was sought between the gas and its adsorbed state."], "run_times": ["a search for a fragment's poses with the learned potential PET-MAD (92 atoms): 597 s on 16 vCPUs (AMD EPYC).", "a search for a step's saddles with the learned potential PET-MAD (92 atoms): 1,859 s on 16 vCPUs (Intel Xeon).", "rev-vdW-DF2 search for a saddle and its ends in our DFT code, with the learned potential PET-MAD choosing the steps (92 atoms): 1,311 s on 16 vCPUs (AMD EPYC).", "rev-vdW-DF2 relaxation of a slab in our DFT code (84 atoms): 23 s on 16 vCPUs (AMD EPYC).", "rev-vdW-DF2 single point on a slab in our DFT code, with a search for lower electronic states, 3 runs (84 to 92 atoms): 23 to 365 s each on 16 vCPUs (AMD EPYC, Intel Xeon).", "r²SCAN+rVV10 single point on a slab in our DFT code, with a search for lower electronic states, 2 runs (84 to 92 atoms): 89 to 274 s each on 16 vCPUs (AMD EPYC, Intel Xeon).", "optB88-vdW single point on a slab in our DFT code, with a search for lower electronic states, 2 runs (84 to 92 atoms): 34 to 72 s each on 16 vCPUs (AMD EPYC, Intel Xeon).", "RPBE single point on a slab in our DFT code, with a search for lower electronic states, 2 runs (84 to 92 atoms): 34 to 37 s each on 16 vCPUs (AMD EPYC).", "searches for saddles and their ends with a learned potential, and not DFT (92 atoms): 23 s on one shared H100.", "rev-vdW-DF2 force constants of an adsorbate by finite differences in our DFT code, 2 runs (92 atoms): 290 to 320 s each on 16 vCPUs (AMD EPYC)."]}